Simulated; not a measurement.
{"formula": "CoIn2IO8", "space_group": "Cmmm", "property": "band gap", "method": {"name": "HSE06, without phonons or spin–orbit coupling, but for the values that name the coupling", "program": "dft", "known_error": "In our tests on 44 magnetic insulators of 3d metals, HSE06 missed the measured gap, mostly an edge of absorption, by 0.7 eV on average, and was usually too wide."}, "notes": ["Whether the gap is direct is judged in the zone of the magnetic cell, which is twice as large as the crystal's primitive cell and folds its bands.", "Excitations within a partly filled d shell can absorb light far below this gap.", "That is with the moments along c, and is only an estimate, since a magnet's band edges may be other states in the two methods.", "The remaining notes are on the crystal's structure and ground state.", "r²SCAN can choose the wrong magnetic order, or give one to a crystal that really has none."], "values": {"band_gap_eV": 2.75, "gap_type": "indirect", "least_direct_gap_eV": 2.87, "band_gap_with_spin_orbit_eV": 2.75}, "structure": {"cell": {"a": 6.509, "b": 6.874, "c": 6.391}, "sites": [["Co", "2a", 0, 0, 0], ["In", "4l", 0, 0.5, 0.2434], ["I", "2d", 0, 0, 0.5], ["O", "4g", 0.2826, 0, 0], ["O", "4h", 0.2892, 0, 0.5], ["O", "8n", 0, 0.1808, 0.2775]], "relaxed_in": "r²SCAN", "starting_structure": "a calculated one from the Alexandria database"}, "ground_state": {"method": "r²SCAN", "program": "dft", "energy_above_hull_meV_per_atom": 44, "band_gap_eV": 1.16, "band_gap_with_spin_orbit_eV": 1.16, "magnetic_order": "antiferromagnetic"}, "notes_on_the_results": {"notes": ["Spin–orbit coupling doesn't change the gap in r²SCAN on this structure, and so is taken not to change HSE06's."]}, "run_times": {"this_property": ["HSE06 single point with band energies (24 atoms, 30 k-points, bands at 7 k-points, spin-polarised): 58 s on 16 vCPUs (Intel Xeon)."]}}